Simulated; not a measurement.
{"property": "capture of carriers at a defect's level", "host": "α-Al₂O₃", "formula": "Al2O3", "space_group": "R-3c", "defect": "Hf on a site of Al", "symbol": "Hf_Al", "level": "(+1/0)", "series": ["Capture at the levels of Hf_Al in α-Al₂O₃", "Capture at the (+1/0) level of Hf_Al in α-Al₂O₃, alone and with a neighbouring defect", "Capture at the (+1/0) level of defects on a site of Al in α-Al₂O₃", "Capture at the (+1/0) level of Hf on a cation's site, in several hosts"], "method": "Every value is calculated by DFT, and not measured, in our plane-wave PAW DFT code. Each is under its method's name: the screened hybrid HSE06; DD-r²SCAN, which is r²SCAN with a share of 1/ε∞ = 0.322 of unscreened exact exchange; the middle-range hybrid HISS; or plain r²SCAN, whose gap is too narrow. The cell has 190 sites, on r²SCAN's lattice, with one mean-value k-point and smooth cutoffs centred on 510 eV (HSE06 and HISS) and 540 eV (DD-r²SCAN and r²SCAN). Each charge's start came from a search of many sites, shapes and spins in r²SCAN and HSE06, on an earlier build. HSE06 relaxed those starts. To find two states that a downhill path joins, one charge's structure is then given the other charge and relaxed. Each method relaxed both states at those spins, and followed each along the line through the minima, with closed shells kept unpolarised. Lower electronic states were searched for at both minima's structures, and not at the other points. The points take a looser SCF tolerance than the default, which moved a test's energy by under 0.2 meV. Where the carrier leaves its orbital on the defect, the difference of the two curves is extended as a straight line. Levels have Kumagai and Oba's correction (Phys. Rev. B 89, 195205), and count from that method's own band edges. The ions beyond the cell are added, as a second vibration that a point charge displaces, to the relaxation energies, Huang–Rhys factors, light, barriers and cross-sections. Cross-sections follow Alkauskas, Yan and Van de Walle (Phys. Rev. B 90, 075202), on each method's anharmonic curves. All take HSE06's electron–phonon coupling with the bands within 26 meV of the edge, uncorrected for the cell's charge, and a point charge's Sommerfeld factor at HSE06's harmonic mean mass. That analysis is by our own code. There is no spin–orbit coupling, dispersion term, vibrational entropy or narrowing of the gap by vibrations.", "lab_check": {"result": "This kind missed most of the marks that were set before it was compared with measurements. Only its levels passed. The figures are HSE06's, mostly for Si, Ge and GaN, and no gate oxide or silicon nitride was checked.", "levels": "Passed in HSE06 and DD-r²SCAN, and missed in the other two. 55 of 57 were found, and missed by 0.13 eV on average (10% of the gap), and by up to 0.67. DD-r²SCAN's missed by 0.13, HISS's by 0.18 and r²SCAN's by 0.28. Differences within a host missed by 0.14 eV, which is 90% of their mean size, though those over 0.2 eV had the right sign in 93% of pairs. The only three in oxides (Ga₂O₃ and ZnO) were all about 0.4 eV too shallow (34 to 71% of their depth). HSE06's gaps of GaN and AlN are 8% too narrow, and the other hybrids' 5 to 16% too wide. Oxides' gaps may be further off.", "relaxation_energies": "Missed. 20 were too large by 0.17 eV on average (53% of the measured mean), as an offset and not a factor, and the other hybrids' were larger still. In GaN about 0.07 eV of that comes from how the measured ones are defined. Changes within a host were good to 28%, and those over 0.1 eV had the right sign in 96% of pairs. Ten phonon energies were 37% too low, largely as they leave out the ions beyond the cell.", "light": "Missed. All 16 energies were too low, by 0.45 eV on average (17%; DD-r²SCAN's missed by 12% and HISS's by 11%) and by up to 1.3 in ZnO, though changes over 0.2 eV within a host all had the right sign. Ten widths in GaN were within 11% on average, but their order was unreliable.", "cross_sections": "Missed badly. 30 of 44 got a value. The 16 that release under three times their relaxation energy were off by a median factor of 10, and by up to 10⁵. The other 14 were off by a median factor of about 6,000, and by up to 10¹⁰ or more, nearly all too low, as were all 7 at attractive centres.", "barriers": "Missed. The cross-sections' own had a value for only 11, which missed by 0.02 eV on average, or as much as their size. Of the 16 classical barriers on the curves, 8 were under 0.1 eV, and the rest were 0.12 to 2.3 eV. So a high barrier or a small cross-section here doesn't show that the real capture is slow."}, "known_error": "A random sample, of 69 levels of 25 defects, was repeated in HSE06 in a cell about twice as large, at one k-point. In gaps over 2 eV the levels moved by 0.3% of the gap on average, the relaxation energies by 1.5% of their mean and the barriers by 5% of theirs. In narrower gaps those were 1.3%, 7% and 27%, the last mostly in a few cases. Cross-sections typically moved under twofold, but at worst by over 10⁵ (in Ge). By the later, fuller set of those repeats, about one in nine distances between the minima, and one in seven Huang–Rhys factors, moved by 10% or more. Searching 26 crossings in all coordinates changed their barriers by about 20% of their mean, and lowered 5 by over 0.1 eV. In a small cell, VASP's HSE06 repeated 172 sums of the two relaxation energies to 0.3% of their mean in the wider gaps, and to 0.5% in the narrower. In one more it ended in another electronic state, and was 55% higher. A barrier that rests on an extended curve is rough. Searching 61 defects again, with three times the random moves, found a lower state at 7 of their 183 stable charges (4%).", "definitions": "Q is the mass-weighted distance along the straight line from the higher charge's minimum (x = 0) to the lower's (x = 1). A charge's relaxation energy is its energy at the other's structure above its own minimum. Its phonon energy is from the cell's curvature along Q about that minimum, and its Huang–Rhys factor counts the phonons in its relaxation. A barrier on the curves is the least classical energy at which the two states meet, with the carrier at its band's edge. Tunnelling or a crossing off the line can make a real activation energy far lower, and a repulsive centre's field adds to it. Marcus's is (released − λ)²/4λ, for the mean relaxation energy λ, where the two are within twofold. A capture is inverted if it releases more than the final charge's relaxation energy. Light's energies are vertical ones, between the level and that band's edge. They're given where they lie in the gap and both charges keep the carrier on the defect, and don't show that it glows. A width is at half height, for a Gaussian. It takes one vibration along the line for all those in the cell, and so is narrower than they would give wherever soft and stiff ones both take part. A cross-section is for direct capture by many phonons alone, into one final structure, and is the coefficient over √(3kT/m), with the density-of-states mass. It leaves out capture through excited or hydrogen-like states, other vibrations, Auger capture and light, so a real one can be far larger. The carrier is taken to be in its band, though many oxides trap holes by themselves. A host's atom between the sites, with an empty site beside it, has sometimes just swung aside by about 1 Å, with its bonds whole. A small v is a vacancy.", "band_gap_eV": {"HSE06": 8.11, "DD-r²SCAN": 10.15, "HISS": 9.45, "r²SCAN": 7.15}, "level_above_valence_band_eV": {"HSE06": 6.78, "DD-r²SCAN": 7.79, "HISS": 7.44, "r²SCAN": 5.95}, "distance_between_the_minima_u½Å": {"HSE06": 1.17, "DD-r²SCAN": 1.15, "HISS": 1.09, "r²SCAN": 1.28}, "longest_move_of_an_atom_Å": {"HSE06": 0.08, "DD-r²SCAN": 0.09, "HISS": 0.08, "r²SCAN": 0.09}, "part_of_each_relaxation_energy_from_ions_beyond_the_cell_eV": 0.39, "states": [{"charge": 1, "net_spin_μB": 0, "structure_in_HSE06": "One Hf lies on a 6-fold site of Al, with 6 O at 1.97 to 2.12 Å.", "relaxation_energy_eV": {"HSE06": 1.11, "DD-r²SCAN": 1.16, "HISS": 1.16, "r²SCAN": 1.11}, "phonon_energy_meV": {"HSE06": 67, "DD-r²SCAN": 70, "HISS": 74, "r²SCAN": 61}, "Huang_Rhys_factor": {"HSE06": 14.0, "DD-r²SCAN": 15.0, "HISS": 14.0, "r²SCAN": 15.0}}, {"charge": 0, "net_spin_μB": 1, "structure_in_HSE06": "One Hf lies on a 6-fold site of Al, with 6 O at 2.02 to 2.18 Å.", "relaxation_energy_eV": {"HSE06": 1.1, "DD-r²SCAN": 1.17, "HISS": 1.16, "r²SCAN": 1.07}, "phonon_energy_meV": {"HSE06": 66, "DD-r²SCAN": 70, "HISS": 73, "r²SCAN": 60}, "Huang_Rhys_factor": {"HSE06": 14.0, "DD-r²SCAN": 15.0, "HISS": 14.0, "r²SCAN": 15.0}}], "electron_capture": {"reaction": "Hf_Al(+1) + e⁻ → Hf_Al(0)", "centre": "attractive", "energy_released_eV": {"HSE06": 1.34, "DD-r²SCAN": 2.36, "HISS": 2.01, "r²SCAN": 1.2}, "barrier_rests_on_an_extended_curve_in": "HSE06, DD-r²SCAN and r²SCAN", "barrier_on_the_curves_eV": {"HSE06": 0.01, "r²SCAN": 0.0}, "Marcus's_barrier_eV": {"HSE06": 0.01, "DD-r²SCAN": 0.3, "HISS": 0.16, "r²SCAN": 0.0}, "emitted_light_eV": {"HSE06": 0.23, "DD-r²SCAN": 1.19, "HISS": 0.85, "r²SCAN": 0.13}, "its_width_at_0_K_eV": {"DD-r²SCAN": 0.73}, "absorbed_light_that_frees_the_carrier_eV": {"HSE06": 2.45, "DD-r²SCAN": 3.52, "HISS": 3.16, "r²SCAN": 2.31}, "direct_multiphonon_cross_section_at_300_K_cm²": {"HSE06": 4.9e-14, "DD-r²SCAN": 4.2e-16, "HISS": 4e-15, "r²SCAN": 7.2e-14}, "its_range_among_the_hybrids_in_decades": 2.1, "in_HSE06": {"coupling_eV_per_u½Å": 0.064, "coupling_taken_at": "Hf_Al(0)", "Sommerfeld_factor_at_300_K": 10.0, "coefficient_at_300_K_cm³_per_s": 9.2e-07, "cross_section_cm²": {"150 K": 9.8e-14, "450 K": 3.2e-14}, "its_activation_energy_near_300_K_eV": -0.03}}, "hole_capture": {"reaction": "Hf_Al(0) + h⁺ → Hf_Al(+1)", "centre": "neutral", "energy_released_eV": {"HSE06": 6.78, "DD-r²SCAN": 7.79, "HISS": 7.44, "r²SCAN": 5.95}, "barrier_on_the_curves_eV": {"HSE06": "over 2.5", "DD-r²SCAN": "over 2.5", "HISS": "over 2.5", "r²SCAN": "over 2.5"}, "Marcus's_barrier_eV": {"HSE06": "over 2.5", "DD-r²SCAN": "over 2.5", "HISS": "over 2.5", "r²SCAN": "over 2.5"}, "emitted_light_eV": {"HSE06": 5.66, "DD-r²SCAN": 6.63, "HISS": 6.28, "r²SCAN": 4.84}, "its_width_at_0_K_eV": {"HSE06": 0.71, "DD-r²SCAN": 0.73, "HISS": 0.74, "r²SCAN": 0.69}, "absorbed_light_that_frees_the_carrier_eV": {"HSE06": 7.88, "DD-r²SCAN": 8.96, "HISS": 8.6, "r²SCAN": 7.02}, "doubts_on_the_cross_section": "In HSE06 the capture releases over three times its relaxation energy, where one vibration gives far too little, and other routes usually take over.", "direct_multiphonon_cross_section_at_300_K_cm²": {"HSE06": "under 1e-24", "DD-r²SCAN": "under 1e-24", "HISS": "under 1e-24", "r²SCAN": "under 1e-24"}, "in_HSE06": {"coupling_eV_per_u½Å": 0.011, "coupling_taken_at": "Hf_Al(+1)", "Sommerfeld_factor_at_300_K": 1.0}}, "agreement_between_methods": {"the_level_lies": {"in the gap's upper half": "HSE06, DD-r²SCAN, HISS and r²SCAN"}, "the_lower_barrier_on_the_curves_is": {"the electron's": "HSE06, DD-r²SCAN, HISS and r²SCAN"}, "the_electron's_capture_is": {"inverted": "HSE06, DD-r²SCAN, HISS and r²SCAN"}, "the_hole's_capture_is": {"inverted": "HSE06, DD-r²SCAN, HISS and r²SCAN"}, "range_of_λ_among_the_hybrids_as_percent_of_its_mean": 5}, "atoms_in_HSE06": {"orbital_that_takes_the_carrier": "By Löwdin's projections at x = 0.5 and one k-point, which can make like atoms differ, it has 77% on Hf1 (mostly d), and 1% on the half of the atoms that is furthest from the defect.", "bonds_and_near_distances_that_change_most_Å_from_+1_to_0": ["O4–Hf1 2.115 → 2.179", "O6–Hf1 2.115 → 2.179", "O5–Hf1 2.115 → 2.179", "O2–Al3 2.019 → 1.957", "O1–Al2 2.019 → 1.957", "Al4–O3 2.019 → 1.957"], "columns": "atom | place at x = 0, in Å from the defect's middle | move to x = 1, in Å | moments at x = 0 and 1, in μB | Bader charges likewise", "nearest_atoms": ["Hf1 | 0.00 0.00 0.00 | 0.00 0.00 0.04 | 0.00 0.62 | 2.74 2.19", "O1 | -0.82 1.62 0.76 | -0.03 0.07 -0.02 | 0.00 0.03 | -1.60 -1.64", "O2 | 1.82 -0.10 0.76 | 0.08 -0.01 -0.02 | 0.00 0.03 | -1.60 -1.64", "O3 | -1.00 -1.52 0.76 | -0.05 -0.06 -0.02 | 0.00 0.03 | -1.60 -1.64", "O4 | 0.72 1.32 -1.49 | 0.02 0.04 -0.01 | 0.00 0.02 | -1.64 -1.67", "O5 | 0.79 -1.28 -1.49 | 0.02 -0.04 -0.01 | 0.00 0.02 | -1.64 -1.67", "O6 | -1.50 -0.04 -1.49 | -0.04 0.00 -0.01 | 0.00 0.02 | -1.64 -1.67", "Al1 | 0.00 0.00 -2.84 | 0.00 0.00 0.08 | 0.00 0.01 | 2.58 2.58", "Al2 | -0.01 2.85 -0.62 | -0.01 -0.01 0.00 | 0.00 0.01 | 2.59 2.59", "Al3 | 2.47 -1.42 -0.62 | -0.01 0.01 0.00 | 0.00 0.01 | 2.59 2.59", "Al4 | -2.46 -1.43 -0.62 | 0.02 0.00 0.00 | 0.00 0.01 | 2.59 2.59"]}, "curves_in_HSE06": {"columns": "x | Q in u½Å | the cell's energy in eV above its own minimum, of Hf_Al(+1) | of Hf_Al(0). Brackets mark a point that the curve leaves out, as one charge's electrons are changing their state there or before it, and a dash one that wasn't obtained.", "points": ["-1.86 | -2.17 | 2.603 | –", "-1.37 | -1.60 | 1.403 | –", "-0.90 | -1.05 | 0.603 | (2.067)", "-0.44 | -0.51 | 0.142 | (1.408)", "0.00 | 0.00 | 0.000 | 0.707", "0.25 | 0.29 | 0.045 | 0.399", "0.50 | 0.58 | 0.181 | 0.177", "0.75 | 0.87 | 0.406 | 0.044", "1.00 | 1.17 | 0.720 | 0.000", "1.44 | 1.68 | 1.490 | 0.140", "1.92 | 2.24 | 2.616 | 0.599", "2.41 | 2.81 | 4.083 | 1.398", "2.93 | 3.42 | 5.966 | 2.597"]}, "host_crystal": {"primitive_cell_Å": ["-4.7596 0.0000 0.0000", "2.3798 -4.1219 0.0000", "-2.3798 1.3740 4.3321"], "supercell_matrix": [[-2, -3, -1], [0, 2, -1], [3, 0, -1]], "nearest_image_Å": 12.7, "means_over_directions_in_r²SCAN": {"optical_permittivity": 3.1, "static_permittivity": 10.1, "mean_longitudinal_optical_phonon_meV": 108}, "masses_of_one_band_and_valley_in_HSE06": {"electron": {"density_of_states": 0.38, "harmonic_mean": 0.38}, "hole": {"density_of_states": 2.1, "harmonic_mean": 0.9}}}, "run_times": ["HSE06 relaxation and search for lower electronic states in our DFT code, 3 runs (190 atoms): 20 to 44 s each on one H100.", "HSE06 in our DFT code: both charges' relaxations, the points of both curves, and the searches for lower electronic states (190 atoms): 183 s on one H100.", "HSE06 relaxation of the perfect supercell, and band edges in the primitive cell, in our DFT code (190 atoms): 22 s on one H200.", "HSE06 electron–phonon couplings with the band edges in our DFT code (190 atoms): 131 s on one H100.", "DD-r²SCAN in our DFT code: both charges' relaxations, the points of both curves, and the searches for lower electronic states (190 atoms): 257 s on one H100.", "DD-r²SCAN relaxation of the perfect supercell, and band edges in the primitive cell, in our DFT code (190 atoms): 14 s on one H200.", "HISS in our DFT code: both charges' relaxations, the points of both curves, and the searches for lower electronic states (190 atoms): 271 s on one H100.", "HISS relaxation of the perfect supercell, and band edges in the primitive cell, in our DFT code (190 atoms): 28 s on one H200.", "r²SCAN in our DFT code: both charges' relaxations, the points of both curves, and the searches for lower electronic states (190 atoms): 703 s on 32 vCPUs (AMD EPYC 9755).", "r²SCAN relaxation of the perfect supercell, and band edges in the primitive cell, in our DFT code (190 atoms): 12 s on 32 vCPUs (AMD EPYC)."]}